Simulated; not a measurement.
{"formula": "Mg5Ni2Ga12", "space_group": "Cmmm", "property": "optical response and colour of a metal", "method": {"name": "r²SCAN", "program": "dft", "known_error": "In our tests on 21 metals, its reflectance near 633 nm missed the measured one by 4 percentage points in the median, but by 19 to 28 in copper, TiN and AuAl₂, and in an earlier test by 38 in VN."}, "notes": ["The spectrum is that of independent particles, without local fields or spin–orbit coupling. The free electrons' damping isn't calculated, but taken as 0.1 eV. The transitions between bands are smeared by 0.1 eV, and their lifetimes, which would smooth peaks and dips, are left out.", "A reflectance is a flat surface's at normal incidence, and the colour is that of its mirror reflection in daylight. They and ε are means over polarisations. The film is free-standing and has that mean ε, and the sunlight is AM1.5G. The sphere is far smaller than the wavelength, and a value for a range is a mean over photon energy.", "The lowest plasmon is taken as the first energy at which ε₁ rises through zero with an ε₂ under 2, or under 5 if that zero is sharp. The strongest peak of energy loss can lie far higher. Over 8 eV ε₁ often grazes zero, so the plasmon can be many eV wide, and another zero could have counted. Its energy hasn't been tested against measurement."], "structure": {"cell": {"a": 8.428, "b": 12.475, "c": 6.053}, "sites": [["Mg", "2a", 0, 0, 0], ["Mg", "4i", 0, 0.2661, 0], ["Mg", "4j", 0, 0.3214, 0.5], ["Ni", "4h", 0.2697, 0, 0.5], ["Ga", "4j", 0, 0.101, 0.5], ["Ga", "4l", 0, 0.5, 0.2132], ["Ga", "16r", 0.2335, 0.1421, 0.221]], "relaxed_in": "r²SCAN", "starting_structure": "a calculated one from the Alexandria database"}, "values": {"unscreened_plasma_energy_of_free_electrons_eV": 4.4, "least_unscreened_plasma_energy_over_polarisations_eV": 4.22, "polarisation_of_plasmon_and_onset": "along a", "lowest_plasmon_eV": 13.94, "interband_onset_eV": null, "reflectance_percent": {"450 nm": 70, "550 nm": 72, "633 nm": 72, "650 nm": 71}, "permittivity_at_633_nm": {"ε1": -16, "ε2": 41}, "interband_ε2": {"0.5 eV": 108, "0.75 eV": 71, "1 eV": 67, "1.25 eV": 55, "1.5 eV": 49, "2 eV": 39, "3 eV": 19, "5 eV": 4.9}, "plasmonic_quality_−ε1/ε2_at_633_nm": 0.39, "colour_CIELAB": {"L*": 88, "a*": 0, "b*": 1, "C*": 1}, "sunlight_absorbed_by_an_opaque_piece_percent": 28, "daylight_through_a_10_nm_film_percent": 11, "width_of_hyperbolic_range_eV": 0.0, "absorption_of_a_small_sphere_in_water_um2_per_um3": {"400 to 700 nm": 8.3, "700 to 1350 nm": 2.6}, "mean_interband_ε2_from_800_to_2500_nm": 66}, "ground_state": {"method": "r²SCAN", "program": "dft", "energy_above_hull_meV_per_atom": 62, "magnetic_order": "none"}, "notes_on_the_results": {"notes": ["The free electrons' plasma energy is 4.40 eV (4.7 along a, 4.3 along b and 4.2 along c). The plasmon is given for light polarised along a, where the crystal conducts best. With the transitions between bands, the lowest plasmon lies at 13.94 eV, where that polarisation's ε₁ rises through zero and ε₂, with the free electrons' part, is 0.19.", "For light polarised along a, the ε₂ of the transitions between bands is already over 1 at 0.3 eV, the lowest energy that is looked at, so no onset is given. A clear window, in which it stays under 1 just above the plasmon, is looked for only where the plasmon lies under 5 eV.", "At 633 nm, depending on the polarisation, it reflects 73% along a, 70% along b and 72% along c, a contrast of 3 points.", "The absorption of a small sphere of it in water has no strong, clear peak between 0.5 and 5 eV, but rises to 60 μm² per μm³ by 5 eV. The sphere's plasmon needs ε₁ near −3.5 and a small ε₂.", "From 0.69 eV to 1.15 eV, ε₁ is negative for one polarisation and positive for another, and that is the widest of several such stretches. But to count as hyperbolic it has to be larger in size than ε₂ in both, and no such range is 0.05 eV wide. Within that stretch it comes nearest at 0.84 eV, where ε is −17 + 87i along a, −16 + 66i along b and 16 + 70i along c.", "The remaining notes are on the crystal's structure and ground state.", "The crystal's relaxation began in space group C2/m with 19 atoms in the primitive cell, and ended within 0.03 Å of the higher symmetry of space group Cmmm."]}, "run_times": {"this_property": ["r²SCAN single point with independent-particle optics (19 atoms, 200 k-points, 100-point k-mesh for the optics, 228 bands, k·p interpolation between the k-points): 89 s on 16 vCPUs (Intel Xeon)."]}}